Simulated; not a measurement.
{"formula": "Ce2HfSe5", "space_group": "Pnma", "property": "refractive index and optical absorption", "method": {"name": "r²SCAN by independent particles, moved to HSE06's gap, without excitons, local fields, phonons or spin–orbit coupling", "program": "dft", "known_error": "We have no test on magnets, and in our tests on 54 other crystals with direct gaps over 1.2 eV, it missed the refractive index measured below the gap by 3% on average."}, "notes": ["Spin–orbit coupling, which is left out, splits a partly filled f shell, and may change the gap and this spectrum markedly.", "The onsets share the error of HSE06's gap. We have no test on such magnets, and in our tests on 44 magnetic insulators of 3d metals HSE06 missed the measured gap by 0.7 eV on average.", "The remaining notes are on the crystal's structure and ground state.", "r²SCAN leaves the 4f electron of trivalent Ce at the Fermi level, which can make an insulator a metal. A partly filled 4f shell has several states in r²SCAN, and a calculation can end in one that is up to 0.1 eV per atom above the lowest.", "Beside the open 4f shell of trivalent Ce, Eu or Yb, the gap in r²SCAN usually opens at the 4f levels, and was 4 to 8 times too narrow in our tests on five oxides.", "r²SCAN can choose the wrong magnetic order, or give one to a crystal that really has none."], "caution": "Some of these results are doubtful; see the notes after them.", "structure": {"cell": {"a": 12.106, "b": 8.416, "c": 7.745}, "sites": [["Ce", "8d", 0.1753, 0.0009, 0.0409], ["Hf", "4c", 0.4924, 0.25, 0.0747], ["Se", "4c", 0.2063, 0.25, 0.3277], ["Se", "4c", 0.3148, 0.25, 0.8502], ["Se", "4c", 0.4941, 0.25, 0.4439], ["Se", "8d", 0.0808, 0.0362, 0.6696]], "relaxed_in": "r²SCAN", "starting_structure": "a calculated one from the Materials Project"}, "values": {"refractive_index_at_long_wavelengths": 2.95, "electronic_permittivity": 8.71, "refractive_index_at_589_nm": 3.26, "refractive_index_at_589_nm_by_polarisation": {"along a": 3.23, "along b": 3.3, "along c": 3.25}, "birefringence_at_long_wavelengths": 0.107, "birefringence_at_589_nm": 0.069, "abbe_number": null, "onset_of_direct_absorption_at_1_per_μm_eV": 1.47, "onset_above_band_gap_eV": 0.13, "onset_of_direct_absorption_at_10_per_μm_eV": 2.73, "direct_absorption_at_589_nm_per_μm": 1.8, "efficiency_of_an_ideal_solar_cell_0.5_μm_thick_by_direct_absorption_percent": 28.2}, "ground_state": {"method": "r²SCAN", "program": "dft", "energy_above_hull_meV_per_atom": 0, "magnetic_order": "ferromagnetic", "kind_of_order_is_decided_in_this_method": false}, "notes_on_the_results": {"notes": ["Every transition is moved up by 0.78 eV, which makes the least direct gap 1.33 eV, as in HSE06. That is also its band gap.", "The transition across r²SCAN's least direct gap, at Γ, is weak: its Kane energy 2|p|²/m is 0.13 eV, as a mean over polarisations (0.00 along a, 0.39 along b and 0.00 along c). The first transition at that point whose mean Kane energy is 1 eV or more lies 1.47 eV higher.", "Some polarisation reaches 1 per μm at 1.35 eV, and at 1.61 eV all of them do, a spread of 0.26 eV. By axis, it is first reached at 1.59 eV along a, 1.35 eV along b and 1.61 eV along c.", "Up to 8 eV, the mean ε₂, smoothed by 0.1 eV, has peaks of 1.1 at 1.8 eV and 12 at 5.6 eV.", "Light of 589 nm lies above the direct gap, so the index there is the real part of a complex one, which we haven't tested and which can change fast with the wavelength. The mean index rises by 0.3481 from 656 to 486 nm, for an Abbe number of 6.5, which doesn't count, since the crystal absorbs at or near those wavelengths.", "Sunlight (AM1.5G) offers 35.2 mA/cm² above the band gap of 1.33 eV, of which a film 500 nm thick on a mirror, with no reflection at its front, absorbs 29.7. With only the radiative loss of a perfect absorber with that gap, a film's efficiency would be 28.2%. That is as uncertain as the absorption near the edge.", "The shift exceeds the gap that it corrects, so the strength of the absorption near the edge is uncertain. Where that absorption is strong, the index is uncertain too, even at long wavelengths. In a magnet one shift for all transitions is crude, and those within an ion's own shell, which colour many such crystals, are missing. r²SCAN misplaces the f levels of Ce, so the transitions from or to them are unreliable.", "The remaining notes are on the crystal's structure and ground state.", "The magnetic order is undecided, since the lowest states are too close to rank with confidence.", "The gap depends on the order: in r²SCAN and on the same k-points, another state, with a net moment of 1.0 μB per formula unit, has a gap that is 0.07 eV wider."]}, "run_times": {"this_property": ["HSE06 single point with band energies (32 atoms, 8 k-points, bands at 4 k-points, spin-polarised): 59 min on 32 vCPUs (Intel Xeon).", "r²SCAN single point with independent-particle optics, with its SCF unconverged, 4 runs (32 atoms, 64 k-points, spin-polarised): from 9.8 min (260 empty bands) to 42 min (1 k-point for the optics, 163 empty bands) on 16 vCPUs, summing to 1.8 h.", "r²SCAN single point with independent-particle optics, 2 runs (32 atoms, 64 k-points, spin-polarised): 26 min (1 k-point for the optics, 163 empty bands) and 2.3 h (260 empty bands, k·p interpolation between the k-points) on 32 vCPUs (Intel Xeon).", "Together these used 147 vCPU-hours."]}}